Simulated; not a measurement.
{"formula": "TiV", "space_group": "P4/nmm", "property": "optical response and colour of a metal", "method": {"name": "r²SCAN", "program": "dft", "known_error": "In our tests on 21 metals, its reflectance near 633 nm missed the measured one by 4 percentage points in the median, but by 19 to 28 in copper, TiN and AuAl₂, and in an earlier test by 38 in VN."}, "notes": ["The spectrum is that of independent particles, without local fields or spin–orbit coupling. The free electrons' damping isn't calculated, but taken as 0.1 eV. The transitions between bands are smeared by 0.1 eV, and their lifetimes, which would smooth peaks and dips, are left out.", "A reflectance is a flat surface's at normal incidence, and the colour is that of its mirror reflection in daylight. They and ε are means over polarisations. The film is free-standing and has that mean ε, and the sunlight is AM1.5G. The sphere is far smaller than the wavelength, and a value for a range is a mean over photon energy. The dip is the lowest clear local minimum from 390 to 750 nm, and its place is only rough.", "These are the figures of the magnetic order that is given, and can change much with that order. The plasma energy and colour can be far off if the moments are false. Its magnetic order, with its orbitals, has less symmetry than the structure, and so adds to any difference between polarisations. Domains, or warmth, would average that part out.", "The lowest plasmon is taken as the first energy at which ε₁ rises through zero with an ε₂ under 2, or under 5 if that zero is sharp. The strongest peak of energy loss can lie far higher. Over 8 eV ε₁ often grazes zero, so the plasmon can be many eV wide, and another zero could have counted. Its energy hasn't been tested against measurement.", "The remaining notes are on the crystal's structure and ground state.", "r²SCAN can give a metal moments that are too large, or that the real one lacks, and can choose the wrong order.", "r²SCAN's large moments on V made several metals' volumes over 5% too large in our tests."], "caution": "The crystal's structure or ground state is in some doubt; see the notes after the results.", "values": {"unscreened_plasma_energy_of_free_electrons_eV": 3.87, "polarisation_of_plasmon_and_onset": "across c", "lowest_plasmon_eV": 9.2, "interband_onset_eV": null, "reflectance_percent": {"450 nm": 47, "550 nm": 49, "633 nm": 48, "650 nm": 48}, "permittivity_at_633_nm": {"ε1": 4.8, "ε2": 18}, "dip_in_reflectance": {"wavelength_nm": 460, "reflectance_percent": 47}, "interband_ε2": {"0.5 eV": 71, "0.75 eV": 44, "1 eV": 31, "1.25 eV": 23, "1.5 eV": 19, "2 eV": 18, "3 eV": 20, "5 eV": 7.6}, "colour_CIELAB": {"L*": 75, "a*": -1, "b*": 1, "C*": 2}, "sunlight_absorbed_by_an_opaque_piece_percent": 43, "daylight_through_a_10_nm_film_percent": 24, "width_of_hyperbolic_range_eV": null, "absorption_of_a_small_sphere_in_water_um2_per_um3": {"400 to 700 nm": 12, "700 to 1350 nm": 6.5}, "mean_interband_ε2_from_800_to_2500_nm": 34}, "structure": {"origin_choice": 2, "cell": {"a": 3.121, "c": 6.507}, "sites": [["Ti", "2c", 0.25, 0.25, 0.1399], ["V", "2c", 0.25, 0.25, 0.6137]], "relaxed_in": "r²SCAN", "starting_structure": "a calculated one from the Alexandria database"}, "ground_state": {"method": "r²SCAN", "program": "dft", "energy_above_hull_meV_per_atom": 44, "magnetic_order": "antiferromagnetic"}, "notes_on_the_results": {"notes": ["The free electrons' plasma energy is 3.87 eV (3.9 across c and 3.8 along c). The plasmon is given for light polarised across c, where the crystal conducts best. That polarisation's ε₁ first rises through zero at 1.69 eV, but with an ε₂ of 18 that is too damped to count as a plasmon. The lowest zero that is sharp, or has little loss, is the plasmon at 9.20 eV.", "Up to 8 eV, the mean ε₂ of the transitions between bands has local peaks of 21 at 3.2 eV and 4.4 at 7.2 eV. For light polarised across c, the ε₂ of the transitions between bands is already over 1 at 0.3 eV, the lowest energy that is looked at, so no onset is given. A clear window, in which it stays under 1 just above the plasmon, is looked for only where the plasmon lies under 5 eV.", "At 633 nm, depending on the polarisation, the reflectance runs from 45 to 50%, a contrast of 5 points.", "The absorption of a small sphere of it in water has no strong, clear peak between 0.5 and 5 eV, but rises to 50 μm² per μm³ by 5 eV. The sphere's plasmon needs ε₁ near −3.5 and a small ε₂.", "From 1.55 eV to 1.75 eV, ε₁ is negative for one polarisation and positive for another, and that is the widest of several such stretches. But to count as hyperbolic it has to be larger in size than ε₂ in both, and no such range is 0.05 eV wide. Within that stretch it comes nearest at 1.61 eV, where ε is −1.2 + 19i across c and 2.4 + 15i along c.", "The order of its spins splits polarisations that the structure makes alike, so its contrast between polarisations and any hyperbolic range may owe something to that order, and aren't given as values.", "The remaining notes are on the crystal's structure and ground state.", "In its magnetic order, a distortion strains the crystal by up to 1.9%, which is averaged out in the structure that is given."]}, "run_times": {"this_property": ["r²SCAN single point with independent-particle optics (8 atoms, 2,048 k-points, 133 bands, k·p interpolation between the k-points, spin-polarised): 2.6 min on 16 vCPUs (AMD EPYC)."]}}